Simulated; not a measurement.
{"conductor": "CoSi2 (fluorite)", "boundary": "Σ83 (735)[11-2] symmetric tilt boundary", "disorientation_deg": 42.7, "series": ["The resistance of grain boundaries in CoSi2 (fluorite): symmetric tilt about [11-2]", "The resistance of the Σ83 (735)[11-2] symmetric tilt boundary in cubic conductors"], "method": "Landauer transmission at zero bias between two semi-infinite perfect crystals, from plane-wave PAW DFT in our DFT code, in r²SCAN, PBEsol and LAK (the meta-GGA of Lebeda, Aschebrock and Kümmel), all on one structure. The junction's potential comes from a slab of 276 atoms, with about 15 Å or more of each crystal, k-points that span 38 Å or more, a Gaussian smearing of 0.1 eV and no search for lower electronic states. The program then solved that slab again with Fermi–Dirac occupations at 300 K, on k-points that it chose for an error of 1% in the resistance (192 inequivalent ones in r²SCAN, where the table of runs counts the first run's). Each crystal's potential comes from a bulk run of its own. The plane waves fade out smoothly around 510 eV in r²SCAN, 390 eV in PBEsol and 570 eV in LAK. The conductance per area, G, is averaged over the electrons' energies at 300 K, with the atoms at rest, and is summed over 371 inequivalent k-points in r²SCAN, which the program refined. With G₁ and G₂ the perfect crystals' ballistic conductances, the specific resistance is 1/G − (1/G₁ + 1/G₂)/2, a formula that takes the arriving electrons' directions to be randomised. 1 fΩ m² is 10⁻¹⁵ Ω m².", "structure_found_by": "The clean boundary is flat, ordered and at 0 K. 2,444 trials on interatomic potentials, ranked by the learned potential PET-MAD, proposed its forms, at the crystal's own composition. r²SCAN relaxed the best in a periodic bicrystal, whose boundaries are about 12 Å apart, and this is the lowest that ended soundly, or the simplest that ties with it. It was then set between two perfect crystals at r²SCAN's lattice, which were held at the offset of that bicrystal's grains, and r²SCAN relaxed the 24 Å between them again, in a slab with about 7 Å or more of each.", "tests": "On 15 ordered grain boundaries in 11 conductors, 25 Å of each crystal in the slab changed the resistance by at most 0.5%. Relaxing a region about 10 Å thicker around each of those boundaries changed its resistance by at most 2%. As a second code, SIESTA with TBtrans repeated 200 of our smaller ordered boundaries in PBEsol, on the same structures and by the same formula. Of those, 95 had a guest, and 183 were drawn at random. It gave no result on 2 more. Our DFT code's whole resistance differed from SIESTA's by a median 1.3%, and by at most 20%.", "lab_check": "We found no usable measurement of the resistance of a boundary or fault in such a compound. On elemental metals' clean boundaries this method missed its lab check, as in earlier studies, since real polycrystals resisted up to several times as much.", "doubts": ["Some of these results are doubtful; see the notes after them."], "results": {"r²SCAN": {"specific_resistance_fOhm_m2": 1.62, "conductance_per_fOhm_m2": 0.3508, "perfect_crystal's_ballistic_conductance_per_fOhm_m2": 0.812, "percent_of_channels_reflected": 56.8, "program's_estimate_of_the_k_sum's_error_in_the_conductance_percent": 0.7}, "PBEsol": {"specific_resistance_fOhm_m2": 1.55, "conductance_per_fOhm_m2": 0.3613, "perfect_crystal's_ballistic_conductance_per_fOhm_m2": 0.819, "percent_of_channels_reflected": 55.9, "program's_estimate_of_the_k_sum's_error_in_the_conductance_percent": 0.6}, "LAK": {"specific_resistance_fOhm_m2": 1.69, "conductance_per_fOhm_m2": 0.3415, "perfect_crystal's_ballistic_conductance_per_fOhm_m2": 0.805, "percent_of_channels_reflected": 57.6, "program's_estimate_of_the_k_sum's_error_in_the_conductance_percent": 0.7}}, "range_across_methods_as_percent_of_their_mean": 8.7, "resistivity_that_one_such_boundary_across_a_line_every_10_nm_would_add_uOhm_cm": {"r²SCAN": 16.2, "PBEsol": 15.5, "LAK": 16.9}, "copper_calculated_likewise": {"boundary": "Σ5 (210)[001] symmetric tilt boundary", "specific_resistance_fOhm_m2": {"r²SCAN": 0.142, "PBEsol": 0.14, "LAK": 0.146}, "this_boundary's_over_that": {"r²SCAN": 11, "PBEsol": 11, "LAK": 12}}, "the_boundary": {"about": "In r²SCAN, for the clean boundary in the periodic bicrystal. A bond joins unlike atoms within 2.88 Å. An atom is disturbed if its neighbours lie, as a root mean square, over a tenth of the shortest bond from their places in either grain. The grains are distorted even in their middles, so the bicrystal's two boundaries interact. ", "lattice_constants_A": [5.316, 5.316, 5.316], "energy_J_m2": 1.216, "excess_volume_A3_per_A2": 0.11, "repeat's_area_A2": 64.4, "the_boundary's_plane_is": "no mirror or glide plane", "disturbed_atoms_per_nm2": 55.9, "net_bonds_missing_per_nm2": 6.2, "shortest_distances_A": {"bicrystal": {"Co–Co": 2.52, "Co–Si": 2.16, "Si–Si": 2.28}, "bulk": {"Co–Co": 3.76, "Co–Si": 2.3, "Si–Si": 2.66}}}, "its_electrons": {"method": "r²SCAN", "percent_reflected_at_0.15_eV_below_the_Fermi_level_at_it_and_0.15_eV_above": [57, 57, 58], "least_and_most_Bader_charge_e": {"between_the_crystals": {"Co": [-1.29, -0.79], "Si": [0.32, 0.79]}, "in_the_lower_crystal": {"Si": 0.58, "Co": -1.16}}}, "structure": {"repeat_in_the_plane_A": [[6.5102, 0.0, 0.0], [-1.085, 9.8851, 0.0]], "lower_crystal": {"fills_the_heights_below_A": -0.113, "vectors_A": [[6.5102, 0.0, 0.0], [-1.085, 9.8851, 0.0], [3.2551, -1.7865, 0.5835]], "atoms_A": [["Co", 0.41, -0.977, -0.624], ["Si", 0.41, -0.263, 1.564], ["Si", 0.41, 1.167, 5.94]]}, "atoms_between_A": [["Co", 2.581, 7.122, -0.041], ["Si", 1.494, 9.144, 0.102], ["Si", 0.406, 3.304, 0.4], ["Co", 5.835, 5.331, 0.545], ["Si", 4.751, 7.36, 0.692], ["Si", 3.666, 1.522, 0.979], ["Co", 2.579, 3.545, 1.117], ["Si", 1.495, 5.569, 1.261], ["Si", -0.673, 9.616, 1.568], ["Co", 5.83, 1.752, 1.717], ["Si", 4.746, 3.782, 1.854], ["Si", 2.591, 7.837, 2.15], ["Co", 1.502, 9.855, 2.288], ["Si", 1.496, 1.989, 2.415], ["Si", 5.832, 6.047, 2.732], ["Co", 4.754, 8.073, 2.892], ["Si", 4.751, 0.214, 3.049], ["Si", 2.583, 4.268, 3.298], ["Co", 1.499, 6.289, 3.441], ["Si", 0.416, 8.315, 3.614], ["Si", 5.822, 2.465, 3.906], ["Co", 4.739, 4.498, 4.048], ["Si", 3.661, 6.533, 4.216], ["Si", 2.591, 0.687, 4.473], ["Co", 1.503, 2.705, 4.587], ["Si", 0.409, 4.727, 4.729], ["Si", 4.76, 8.779, 5.08], ["Co", 4.742, 0.919, 5.261], ["Si", 3.659, 2.952, 5.366], ["Si", 1.5, 7.003, 5.617], ["Co", 0.449, 9.034, 5.814], ["Si", 0.425, 1.162, 5.897], ["Si", 4.718, 5.213, 6.232], ["Co", 3.633, 7.255, 6.431], ["Si", 2.592, 9.294, 6.608], ["Si", 1.501, 3.437, 6.757], ["Co", 0.412, 5.451, 6.893], ["Si", -0.673, 7.468, 7.062], ["Si", 4.743, 1.631, 7.448], ["Co", 3.629, 3.645, 7.581], ["Si", 2.544, 5.69, 7.732], ["Si", 0.492, 9.736, 7.99], ["Co", 0.477, 1.865, 8.06], ["Si", 5.845, 3.888, 8.169], ["Si", 3.594, 7.961, 8.593], ["Si", 2.57, 2.128, 8.98], ["Co", 3.691, 0.142, 9.016], ["Si", 0.398, 6.14, 9.058], ["Co", -0.663, 8.187, 9.235], ["Si", 5.927, 0.311, 9.299], ["Si", 3.528, 4.343, 9.73], ["Co", 2.463, 6.371, 10.008], ["Si", 1.443, 8.408, 10.087], ["Si", 0.393, 2.546, 10.177], ["Si", 4.692, 6.576, 10.272], ["Co", 5.794, 4.603, 10.286], ["Si", 3.408, 0.721, 11.365], ["Co", 2.423, 2.826, 11.391], ["Si", 4.741, 2.947, 11.405], ["Si", -0.756, 8.768, 11.407], ["Co", 5.643, 0.902, 11.433], ["Si", 1.282, 4.874, 11.473], ["Si", 4.871, 6.444, 12.543], ["Si", 1.576, 8.388, 12.613], ["Si", 0.466, 2.453, 12.65], ["Co", 2.586, 6.366, 12.757], ["Co", 5.726, 4.4, 12.797], ["Si", 3.449, 4.303, 12.958], ["Si", 6.121, 0.202, 13.502], ["Co", -0.473, 8.075, 13.542], ["Co", 3.875, 0.104, 13.691], ["Si", 0.561, 6.023, 13.739], ["Si", 2.728, 2.053, 13.783], ["Si", 3.762, 7.903, 14.154], ["Co", 0.706, 1.731, 14.762], ["Si", -0.316, 3.738, 14.799], ["Si", 0.721, 9.619, 14.778], ["Si", 2.778, 5.663, 15.041], ["Co", 3.932, 3.628, 15.051], ["Si", 4.951, 1.542, 15.322], ["Si", -0.404, 7.383, 15.731], ["Co", 0.703, 5.368, 15.928], ["Si", 1.826, 3.34, 16.003], ["Si", 2.832, 9.225, 16.165], ["Co", 3.89, 7.199, 16.332], ["Si", 4.974, 5.165, 16.549], ["Si", 0.682, 1.07, 16.917], ["Co", 0.707, 8.954, 16.971], ["Si", 1.768, 6.937, 17.182], ["Si", 3.941, 2.895, 17.366], ["Co", 4.986, 0.854, 17.508], ["Si", 5.013, 8.711, 17.701], ["Si", 0.683, 4.649, 18.079], ["Co", 1.792, 2.636, 18.168], ["Si", 2.85, 0.605, 18.318], ["Si", 3.926, 6.466, 18.564], ["Co", 4.998, 4.426, 18.714], ["Si", 6.096, 2.394, 18.871], ["Si", 0.679, 8.242, 19.175], ["Co", 1.768, 6.217, 19.35], ["Si", 2.85, 4.195, 19.484], ["Si", 5.012, 0.146, 19.727], ["Co", 5.017, 8.005, 19.887], ["Si", -0.417, 5.973, 20.047], ["Si", 1.764, 1.922, 20.352], ["Co", 1.764, 9.783, 20.497], ["Si", 2.857, 7.769, 20.642], ["Si", 5.014, 3.714, 20.914], ["Co", 6.099, 1.683, 21.059], ["Si", -0.411, 9.546, 21.213], ["Si", 1.762, 5.494, 21.527], ["Co", 2.849, 3.469, 21.662], ["Si", 3.936, 1.448, 21.797], ["Si", 5.016, 7.286, 22.087], ["Co", -0.41, 5.258, 22.234], ["Si", 0.674, 3.233, 22.381], ["Si", 1.762, 9.07, 22.682], ["Co", 2.851, 7.047, 22.825], ["Si", 3.934, 5.024, 22.967], ["Si", 6.101, 0.974, 23.257], ["Co", -0.409, 8.834, 23.404], ["Si", 0.678, 6.81, 23.547]], "upper_crystal": {"fills_the_heights_above_A": 23.697, "vectors_A": [[-6.5102, 0.0, 0.0], [1.085, -9.8851, 0.0], [-3.2551, 1.7865, 0.5835]], "atoms_A": [["Co", 5.016, 10.862, 11.153], ["Si", 5.016, 10.148, 13.341], ["Si", 5.016, 8.719, 17.717]]}}, "notes_on_the_results": {"doubts": ["The bicrystal in which it was searched was distorted even in its grains' middles, so thicker grains may have another form."]}, "run_times": ["r²SCAN relaxation between two leads, in our DFT code (194 atoms): 19 s on one H200.", "r²SCAN transmission in our DFT code (276 atoms): 3,345 s on one H200.", "PBEsol transmission in our DFT code (276 atoms): 539 s on one H200.", "LAK transmission in our DFT code (276 atoms): 3,162 s on one H200."]}